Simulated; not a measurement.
{"formula": "Na3Np2PuS6", "space_group": "C2/m", "property": "band gap", "method": {"name": "HSE06, without phonons or spin–orbit coupling", "program": "dft", "known_error": "We have no test on such magnets, and in our tests on four magnetic dioxides of actinides HSE06 missed the measured gap by 0.3 eV on average."}, "notes": ["The least direct gap is taken within one spin.", "HSE06 with spin–orbit coupling isn't set up here for magnets.", "Spin–orbit coupling, which is left out, splits a partly filled f shell, and may change this gap markedly.", "Coordinates of k are in the reciprocal axes of the conventional cell.", "The remaining notes are on the crystal's structure and ground state.", "A partly filled 5f shell has several states in r²SCAN, and a calculation can end in one that is up to 0.1 eV per atom above the lowest, with another gap and another ranking of the magnetic orders.", "The ground state's moments on neptunium and plutonium are the spins alone, without the orbital moments that spin–orbit coupling brings. The real moments on neptunium and plutonium, and their order, may be quite different, or they may vanish.", "r²SCAN puts the filled 5f levels of neptunium and plutonium too high and the empty ones too low, so the real gap may be much wider than r²SCAN's.", "r²SCAN can choose the wrong magnetic order, or give one to a crystal that really has none."], "caution": "The crystal's structure or ground state is in some doubt; see the notes after the results.", "values": {"band_gap_eV": 1.31, "gap_type": "indirect", "valence_top_at": "Γ", "conduction_bottom_at": "zone-boundary point k = (0, 1, 0)", "least_direct_gap_eV": 1.66, "least_direct_gap_at": "zone-boundary point k = (0.5, 0.5, −0.5)", "band_gap_with_spin_orbit_eV": null}, "structure": {"cell": {"a": 7.096, "b": 12.257, "c": 7.016, "beta": 109.55}, "sites": [["Na", "2a", 0, 0, 0], ["Na", "4g", 0, 0.3339, 0], ["Np", "4h", 0, 0.1666, 0.5], ["Pu", "2d", 0, 0.5, 0.5], ["S", "4i", 0.2438, 0, 0.7315], ["S", "8j", 0.2448, 0.3336, 0.7325]], "relaxed_in": "r²SCAN", "starting_structure": "a calculated one from the Alexandria database"}, "ground_state": {"method": "r²SCAN", "program": "dft", "energy_above_hull_meV_per_atom": 0, "band_gap_eV": 0.52, "magnetic_order": "ferromagnetic", "kind_of_order_is_decided_in_this_method": false}, "notes_on_the_results": {"notes": ["Both edges belong to the majority spin.", "The remaining notes are on the crystal's structure and ground state.", "The magnetic order is undecided, since the lowest states are too close to rank with confidence."]}, "run_times": {"this_property": ["HSE06 single point with band energies, 2 runs (12 atoms, 3×3×3 k-mesh, bands at 9 k-points, spin-polarised): 16 to 17 min each on 16 vCPUs (Intel Xeon).", "PBEsol+U single point, 2 runs (12 atoms, 8 k-points, spin-polarised): 16 s to 1.7 min each on 4 vCPUs (Intel Xeon).", "PBEsol+U search for the lowest filling of the orbitals (12 atoms, 8 k-points, spin-polarised, light settings): 3.2 min on 4 vCPUs (Intel Xeon).", "Together these used 9.0 vCPU-hours."]}}